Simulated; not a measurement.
{"formula": "KCrCl2F", "space_group": "P4/mmm", "property": "plasma frequency and Fermi velocity", "method": {"name": "r²SCAN+U (U = 1 eV on Cr)", "program": "The DFT code and BoltzTraP2 26.3.1", "known_error": "In our tests on 28 metals, its plasma frequencies missed the measured ones by 13% in the median and were mostly too high, most of all in the magnets Fe and FeSn, at 1.7 and 2.6 times the measured."}, "notes": ["BoltzTraP2 interpolated the bands from 250 irreducible k-points. The sums over the Fermi surface are at 300 K, without spin–orbit coupling. The plasma frequency is Drude's, unscreened. All electrons are taken to have one mean free path λ, which isn't calculated. Correlations that make electrons heavier are left out.", "These figures depend on the U, and this method can leave a real Mott insulator metallic.", "These are the figures of the magnetic order that is given, and can change much with that order.", "The remaining notes are on the crystal's structure and ground state.", "r²SCAN+U can choose the wrong magnetic order, or give one to a crystal that really has none."], "caution": "Some of these results are doubtful; see the notes after them.", "values": {"plasma_frequency_eV": 0.33, "rms_fermi_velocity_1e5_m_per_s": 1.55, "resistivity_times_mean_free_path_1e-16_ohm_m2": 762, "lowest_plasma_frequency_eV": 0.07, "highest_plasma_frequency_eV": 0.4, "resistivity_times_mean_free_path_along_best_axis_1e-16_ohm_m2": 519, "resistivity_times_mean_free_path_along_worst_axis_1e-16_ohm_m2": null}, "structure": {"cell": {"a": 5.168, "c": 3.927}, "sites": [["K", "1a", 0, 0, 0], ["Cr", "1d", 0.5, 0.5, 0.5], ["Cl", "2e", 0, 0.5, 0.5], ["F", "1c", 0.5, 0.5, 0]], "relaxed_in": "r²SCAN+U (U = 1 eV on Cr)", "starting_structure": "a calculated one from the Alexandria database"}, "ground_state": {"method": "r²SCAN+U", "program": "dft", "energy_above_hull_meV_per_atom": 6, "magnetic_order": "antiferromagnetic"}, "notes_on_the_results": {"notes": ["The plasma frequency is 0.40 eV in the ab plane and 0.07 along c, with a root mean square of 0.33. On their own k-mesh, these sums have 0.036 states per eV and atom at the Fermi level.", "The resistivity times λ is 519 × 10⁻¹⁶ Ω m² in the ab plane and 12000 along c, with a harmonic mean of 762. A product of over 999 isn't given as a value, since it is only rough, and the k-mesh's noise can make it far too low.", "A plasma frequency under 0.2 eV may be mostly the k-mesh's noise.", "In this method it has few carriers, whose number rests on a slight overlap of the bands, so these figures are only rough.", "The remaining notes are on the crystal's structure and ground state.", "The lowest calculated mixture of competing phases rests on the fitted energy of Cr, with which that metal's compounds are usually off by 0.1 eV for each of its atoms, and seldom by over 0.3. Alloys and other metal-rich compounds of Cr are left out in r²SCAN+U, and one of them might lower the mixture.", "The Cr ions lie on a symmetry axis and, by a rough count from the net moment, may have their d level partly filled, and no run started from a Jahn–Teller distortion that alternates from ion to ion. So r²SCAN+U could have missed a gap that needs such a distortion, or an order of the orbitals or charges.", "The crystal comes out as a metal with its U, which suits insulators: a U favours moments, and an order of charges or orbitals that would open a gap can be missed."]}, "run_times": {"this_property": ["r²SCAN+U single point with band energies, 5 runs (10 atoms, 400 k-points, spin-polarised): from 10 s (bands at 250 k-points) to 39 s (bands at 320 k-points) on 16 vCPUs, summing to 1.7 min.", "BoltzTraP2, band interpolation and Boltzmann transport, 3 runs (10 atoms, 4 bands): from 2 s (250 irreducible k-points) to 3 s (105 irreducible k-points) on 4 vCPUs (AMD EPYC), summing to 8 s.", "Together these used 28 vCPU-minutes."]}}